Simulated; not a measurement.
{"formula": "La2RhGa3", "space_group": "Fmmm", "property": "electric field gradients and quadrupole couplings", "method": {"name": "r²SCAN", "program": "dft", "known_error": "In our tests on 74 crystals, 83 quadrupole couplings of various elements lay typically 10% from the measured ones, and within 25% four times in five, though small ones can be far off."}, "notes": ["The gradients are for atoms at rest. Vzz is the tensor's principal value of largest size. A coupling is the size of eQVzz/h, for the isotope's tabulated quadrupole moment Q (Stone, IAEA, INDC(NDS)-0833, 2021). A site's number counts its element's sites in the structure's order."], "caution": "Some of these results are doubtful; see the notes after them.", "structure": {"cell": {"a": 8.456, "b": 8.776, "c": 15.057}, "sites": [["La", "8f", 0.25, 0.25, 0.25], ["La", "8g", 0.2305, 0, 0], ["Rh", "8i", 0, 0, 0.1643], ["Ga", "8i", 0, 0, 0.3314], ["Ga", "16m", 0, 0.2531, 0.0845]], "relaxed_in": "r²SCAN", "starting_structure": "a calculated one from the Alexandria database"}, "values": {"sites": {"La1": {"Vzz_1e21_V_per_m2": -5.72, "asymmetry": 0.1, "isotope": "139La", "quadrupole_coupling_size_MHz": 28.5, "highest_NQR_line_MHz": 6.09}, "La2": {"Vzz_1e21_V_per_m2": -1.69, "asymmetry": 0.13, "isotope": "139La", "quadrupole_coupling_size_MHz": 8.43, "highest_NQR_line_MHz": 1.8}, "Rh": {"Vzz_1e21_V_per_m2": 14.8, "asymmetry": 0.04}, "Ga1": {"Vzz_1e21_V_per_m2": 5.37, "asymmetry": 0.58, "Vzz_axis": "along a", "isotope": "69Ga", "quadrupole_coupling_size_MHz": 22.2, "highest_NQR_line_MHz": 11.7}, "Ga2": {"Vzz_1e21_V_per_m2": 5.29, "asymmetry": 0.67, "Vzz_axis": "along a", "isotope": "69Ga", "quadrupole_coupling_size_MHz": 21.9, "highest_NQR_line_MHz": 11.7}}}, "ground_state": {"method": "r²SCAN", "program": "dft", "energy_above_hull_meV_per_atom": 77, "magnetic_order": "none"}, "notes_on_the_results": {"notes": ["By Löwdin's projections, Ga1's p orbital along the axis of Vzz holds 0.75 electrons, and the two across it 0.78 each on average; Ga2's p orbital along the axis of Vzz holds 0.74 electrons, and the two across it 0.78 each on average. These counts move charge from anions to cations, so they compare only between sites with like neighbours, and to about 0.03 electron. In our tests an imbalance of under 0.2 electron followed the gradient poorly.", "At La1, La2 and Rh, a coarser mesh of k-points may change the gradient by up to a quarter, or by 0.04 × 10²¹ V/m² where it is small."]}, "run_times": {"this_property": ["r²SCAN single point with electric field gradients, 2 runs (12 atoms): 8 s (360 k-points) and 20 s (720 k-points) on 16 vCPUs (AMD EPYC).", "r²SCAN single point (12 atoms, 360 k-points): 14 s on 16 vCPUs (AMD EPYC).", "Together these used 11 vCPU-minutes."]}}